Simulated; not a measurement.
{"formula": "LiRuF6", "space_group": "R-3", "property": "altermagnetism and spin splitting", "method": {"name": "r²SCAN", "program": "dft", "known_error": "Its classing of a given order agreed with a second analysis for all 137 antiferromagnets in our tests, so it is as sure as the calculated order and structure."}, "notes": ["These values belong to the calculated collinear order, which may well not be the real one, and another order would have others.", "The remaining notes are on the crystal's structure and ground state.", "r²SCAN can choose the wrong magnetic order, or give one to a crystal that really has none."], "caution": "The crystal's structure or ground state is in some doubt; see the notes after the results.", "values": {"is_altermagnet": false, "largest_spin_moment_within_a_sphere_μB": 1.62}, "structure": {"cell": {"a": 5.026, "c": 13.505}, "sites": [["Li", "3a", 0, 0, 0], ["Ru", "3b", 0, 0, 0.5], ["F", "18f", 0.0141, 0.3831, 0.2467]], "relaxed_in": "r²SCAN", "starting_structure": "a calculated one from the Materials Project"}, "ground_state": {"method": "r²SCAN", "program": "dft", "energy_above_hull_meV_per_atom": 0, "magnetic_order": "antiferromagnetic"}, "notes_on_the_results": {"notes": ["In the calculated order, spins are opposed in 2/3 of the Ru–Ru pairs at 5.03 Å and in 2/3 at 5.36 Å. The real crystal's pattern can be another.", "It isn't an altermagnet, since a translation takes one spin's atoms to the other's, which makes the two spins' bands the same at every k-point. None of the orders that were searched is one.", "The remaining notes are on the crystal's structure and ground state.", "Without a U, the gap in r²SCAN of a compound with moments on an open d shell can be several times too narrow.", "The ground state leaves out spin–orbit coupling, which is strong on Ru, and can change or remove the moments, and with them the order and any gap."]}}